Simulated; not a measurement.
{"formula": "BiNi2SbO6", "space_group": "R3", "property": "magnetic ground state among collinear orders", "method": {"name": "r²SCAN+U (U = 2.4 eV on Ni)", "program": "dft", "known_error": "On oxides and halides with a U in our tests, it told rightly whether a magnet has a net moment or is an antiferromagnet in 158 of 184, missed measured ordered moments by 0.3 μB on average, and gave an order to 10 of 11 that really have none. Its competing phases and elements may have used one too. Put on one zero, their energies agreed within 0.13 meV per atom in nine of ten, but about one magnetic run in fifty ended in another state."}, "notes": ["The moments are spins alone, and a site's is that within a sphere whose radius is about 0.4 of its atom's shortest bond.", "A label such as Ni1 counts that element's sites, in the structure's order.", "The values with spin–orbit coupling rest on a further run, with no atom moved and the spins started along c. All the others leave it out.", "In our tests on oxides of divalent Mn or Ni, the gap in r²SCAN with a U was mostly too narrow, by up to 1.8 eV.", "With spin–orbit coupling a gap in r²SCAN+U is usually too narrow, so it needn't be nearer the real one than the gap without."], "caution": "Some of these results are doubtful; see the notes after them.", "values": {"magnetic_order": "ferrimagnetic", "kind_of_order_is_decided_in_this_method": true, "net_moment_μB_per_formula_unit": 0.0, "site_moments_μB": {"Ni1": 1.67, "Ni2": -1.69}, "with_spin_orbit": {"sizes_of_spin_moments_μB": {"Ni": 1.68}}, "without_it_on_the_same_k_points": {"sizes_of_spin_moments_μB": {"Ni": 1.68}}, "list_of_orders": [{"order": "the ground state's order (spins opposed in all of the Ni1–Ni2 pairs at 3.83 Å and all at 4.01 Å)", "energy_meV_per_magnetic_atom": -30}, {"order": "spins opposed in none of the Ni1–Ni2 pairs at 3.83 Å and all at 4.01 Å", "energy_meV_per_magnetic_atom": -25}, {"order": "spins opposed in 2/3 of the Ni1–Ni2 pairs at 3.83 Å and 2/3 at 4.01 Å", "energy_meV_per_magnetic_atom": -20}, {"order": "spins opposed in 1/3 of the Ni1–Ni2 pairs at 3.83 Å and 2/3 at 4.01 Å", "energy_meV_per_magnetic_atom": -19.0}, {"order": "parallel spins", "energy_meV_per_magnetic_atom": 0}]}, "structure": {"cell": {"a": 5.339, "c": 14.487}, "sites": [["Bi", "3a", 0, 0, 0], ["Ni", "3a", 0, 0, 0.2098], ["Ni", "3a", 0, 0, 0.7193], ["Sb", "3a", 0, 0, 0.5174], ["O", "9b", 0.0038, 0.3419, 0.7891], ["O", "9b", 0.0771, 0.7138, 0.2779]], "relaxed_in": "r²SCAN+U (U = 2.4 eV on Ni)", "starting_structure": "a calculated one from the Alexandria database"}, "ground_state": {"method": "r²SCAN+U", "program": "dft", "energy_above_hull_meV_per_atom": 63}, "notes_on_the_results": {"notes": ["By their coarse meshes of k-points, the list's energies can be several meV off.", "Its opposed Ni moments are equal, as in an antiferromagnet, and it counts as ferrimagnetic only because no symmetry relates their sites. Spins are opposed in all of the Ni1–Ni2 pairs at 3.83 Å and in all at 4.00 Å. The pairs that O bridges at over 140° are Ni–O–Ni at 4.00 Å (145°), all opposed.", "This is the lowest state found from nine collinear starts. The list's distances and energies, per Ni, are from rougher runs with fewer k-points, on the structure relaxed from parallel spins. With the two compared states relaxed and with the full k-points, this state lies 32 meV per Ni below parallel spins. The list leaves out further states, from −12.1 up."]}}